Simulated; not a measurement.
{"formula": "AgCu6VMo5O24", "space_group": "P1", "property": "band gap", "method": {"name": "HSE06, without phonons or spin–orbit coupling", "program": "dft", "known_error": "In our tests on nine magnetic oxides of copper, HSE06's gap was always wider than the measured one, by 1.4 eV on average."}, "notes": ["The least direct gap is taken within one spin.", "Coordinates of k are in the reciprocal axes of the conventional cell.", "The remaining notes are on the crystal's structure and ground state.", "r²SCAN binds monovalent Cu in oxides too weakly against divalent Cu and the metal, by about 0.1 eV for each Cu atom in our test against measurement. So it makes Cu₂O unstable against CuO and Cu, though the real one is stable.", "r²SCAN can choose the wrong magnetic order, or give one to a crystal that really has none."], "caution": "The crystal's structure or ground state is in some doubt; see the notes after the results.", "structure": {"cell": {"a": 6.732, "b": 8.471, "c": 9.84, "alpha": 102.31, "beta": 103.68, "gamma": 101.2}, "sites": [["Ag", "1a", 0.0157, 0.0011, 0.0139], ["Cu", "1a", 0.0596, 0.7169, 0.5344], ["Cu", "1a", 0.2586, 0.7827, 0.2861], ["Cu", "1a", 0.3759, 0.4588, 0.1094], ["Cu", "1a", 0.6254, 0.5516, 0.9054], ["Cu", "1a", 0.7646, 0.248, 0.7538], ["Cu", "1a", 0.962, 0.3138, 0.5095], ["V", "1a", 0.1157, 0.6, 0.8523], ["Mo", "1a", 0.2414, 0.1755, 0.7791], ["Mo", "1a", 0.4124, 0.2413, 0.3966], ["Mo", "1a", 0.6038, 0.7893, 0.6359], ["Mo", "1a", 0.7784, 0.8522, 0.2583], ["Mo", "1a", 0.8995, 0.4194, 0.1748], ["O", "1a", 0.0176, 0.2523, 0.6915], ["O", "1a", 0.0945, 0.5939, 0.6756], ["O", "1a", 0.1476, 0.5448, 0.1682], ["O", "1a", 0.1551, 0.7913, 0.9473], ["O", "1a", 0.1907, 0.9672, 0.6926], ["O", "1a", 0.2438, 0.1936, 0.9605], ["O", "1a", 0.2429, 0.3033, 0.4969], ["O", "1a", 0.3188, 0.0225, 0.3141], ["O", "1a", 0.337, 0.523, 0.9288], ["O", "1a", 0.3446, 0.7343, 0.5107], ["O", "1a", 0.4148, 0.3506, 0.263], ["O", "1a", 0.4985, 0.2738, 0.7758], ["O", "1a", 0.5198, 0.755, 0.2592], ["O", "1a", 0.6013, 0.6805, 0.7683], ["O", "1a", 0.6699, 0.292, 0.5206], ["O", "1a", 0.6728, 0.4907, 0.0951], ["O", "1a", 0.6925, 0.0077, 0.7187], ["O", "1a", 0.7773, 0.7306, 0.5373], ["O", "1a", 0.7754, 0.8334, 0.0781], ["O", "1a", 0.8369, 0.061, 0.3466], ["O", "1a", 0.8659, 0.2185, 0.0759], ["O", "1a", 0.8732, 0.4821, 0.8667], ["O", "1a", 0.9129, 0.4197, 0.3552], ["O", "1a", 0.9955, 0.7619, 0.3391]], "relaxed_in": "r²SCAN", "starting_structure": "a calculated one from the Materials Project"}, "values": {"band_gap_eV": 2.42, "gap_type": "between opposite spins", "valence_top_at": "zone-boundary point k = (0.5, 0, −0.5)", "conduction_bottom_at": "zone-boundary point k = (0, 0.5, −0.5)", "least_direct_gap_eV": 2.44, "least_direct_gap_at": "zone-boundary point k = (0, 0.5, −0.5)", "sizes_of_the_largest_moments_within_atomic_spheres_μB": {"Cu": 0.78}}, "ground_state": {"method": "r²SCAN", "program": "dft", "energy_above_hull_meV_per_atom": 13, "band_gap_eV": 0.65, "magnetic_order": "ferrimagnetic", "kind_of_order_is_decided_in_this_method": false}, "notes_on_the_results": {"notes": ["The valence top is in the spin of the negative moments, and the conduction bottom in the other.", "The remaining notes are on the crystal's structure and ground state.", "The magnetic order is undecided, since the lowest states are too close to rank with confidence. Its opposed Cu moments are equal, as in an antiferromagnet, and it counts as ferrimagnetic only because no symmetry relates their sites."]}, "run_times": {"this_property": ["HSE06 single point with band energies (37 atoms, 18 k-points, bands at 7 k-points, spin-polarised): 2.2 min on 32 vCPUs (AMD EPYC)."]}}